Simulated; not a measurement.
{"formula": "CaGa2O4", "space_group": "Pna2_1", "property": "point defect", "of": {"defect": "Ni on Ga's site", "site": ["Ga", "4a", 0.1517, 0.2399, 0.3458]}, "method": {"name": "r²SCAN supercell at one k-point, searched from several starting structures in PBEsol, corrected for its size, and set against HSE06's band edges", "program": "VASP 6.6.1, with our DFT code for the band edges and the permittivity, and pydefect 0.10.1 for the correction", "known_error": "Twenty-nine levels of Ti to Cu, nearly all in tetrahedral semiconductors, were 0.2 eV from measured ones on average, but both in gaps of over 3.5 eV were 0.8 too high; formation energies were 0.5 eV off for Schottky and Frenkel pairs, nearly all in halides, and a like calculation of neutral oxygen vacancies was 0.8 eV off."}, "notes": ["The remaining notes are on the crystal's structure and ground state.", "The gap in r²SCAN is typically 20 to 30% too narrow, by our tests."], "caution": "Some of these results are doubtful; see the notes after them.", "structure": {"cell": {"a": 10.329, "b": 7.727, "c": 9.133}, "sites": [["Ca", "4a", 0.1144, 0.0027, 0], ["Ca", "4a", 0.1796, 0.4933, 0.0482], ["Ga", "4a", 0.094, 0.6853, 0.6717], ["Ga", "4a", 0.1166, 0.2838, 0.6729], ["Ga", "4a", 0.129, 0.6917, 0.3448], ["Ga", "4a", 0.1517, 0.2399, 0.3458], ["O", "4a", 0.0314, 0.4764, 0.6081], ["O", "4a", 0.0423, 0.2404, 0.8529], ["O", "4a", 0.047, 0.1729, 0.1944], ["O", "4a", 0.0921, 0.1338, 0.5157], ["O", "4a", 0.1798, 0.6578, 0.8443], ["O", "4a", 0.1974, 0.4706, 0.3193], ["O", "4a", 0.2058, 0.7455, 0.5223], ["O", "4a", 0.2037, 0.7946, 0.1789]], "relaxed_in": "r²SCAN", "starting_structure": "a measured one from the Crystallography Open Database"}, "values": {"host_band_gap_eV": 4.87, "stable_charges": [1, 0, -1], "further_charges_may_be_stable": true, "transition_levels": [{"charges": "+1/0", "above_valence_band_eV": 1.19, "below_conduction_band_eV": 3.68}, {"charges": "0/-1", "above_valence_band_eV": 2.92, "below_conduction_band_eV": 1.96}], "formation_energy_with_fermi_level_at_valence_band_top_eV": {"+1": -0.04, "0": 1.15, "-1": 4.07, "-2": 9.28}, "formation_energy_with_fermi_level_in_mid_gap_eV": 1.15, "growth_for_these_energies": {"favours_the_defect": "most", "chemical_potentials_from_elements_at_0_K_eV": {"Ni": -1.44, "Ga": -3.61}, "in_equilibrium_with": ["O₂ gas at 1000 K and 1 bar", "solid Ca₃Ga₄O₉ from the Materials Project", "solid NiGa₂O₄ from OQMD"]}, "unpaired_electrons": {"+1": 2, "0": 3, "-1": 2}, "capture_of_a_carrier": {"charge_before": -1, "captures": "hole", "zero_phonon_line_eV": 2.91, "relaxation_energy_eV": 1.15, "mean_phonon_energy_meV": 55, "huang_rhys_factor": 20.8, "classical_barrier_to_nonradiative_capture_eV": 0.68, "emission_peak_if_radiative_eV": 1.77, "emission_width_at_300_K_eV": 0.67}}, "ground_state": {"method": "r²SCAN", "program": "our DFT code", "energy_above_hull_meV_per_atom": 0, "magnetic_order": "none"}, "notes_on_the_results": {"notes": ["Charges from +3 to −3 were calculated, in a supercell of 112 atoms whose images lie 12.0 Å apart. There, at one mean-value k-point, away from Γ, VASP relaxed 39 defect structures with PBEsol, and then, with r²SCAN, the best at each charge that the defect held. A relaxation stops, often at its first step in the second functional, once it is predicted to gain under 4 meV more in the first or 8 meV in the second, and that gain is counted. One that runs out of steps may have up to 50 meV left. The size correction (after Kumagai and Oba) uses a static permittivity of 10.7 to 12.6 by axis. Of three sites it is on the one that is lowest at a charge of −1, by 0.17 and 0.73 eV in PBEsol. Its other charges were started only there, and on another site its levels may differ. Of the four sites that Ga has, only three were calculated.", "Aligned by the mean electrostatic potential, HSE06's valence-band top lies 0.78 eV below r²SCAN's, and its conduction-band bottom 0.34 eV above r²SCAN's, whose gap is 3.75 eV with the supercell's settings. Unless it is said below, a deep level stays put while those edges move, so its depth changes by that edge's shift.", "At a charge of −1, with two unpaired electrons and 85% of the atoms' spin on one Ni, it has 4 O at 1.93 to 2.00 Å, where Ga had 4 O at 1.83 to 1.86 Å. At a charge of 0, with three unpaired electrons and 68% of the atoms' spin on one Ni, it has 4 O at 1.82 to 1.88 Å, where Ga had 4 O at 1.83 to 1.86 Å. At a charge of +1, with two unpaired electrons and 63% of the atoms' spin on one Ni, it has 4 O at 1.77 to 1.80 Å, where Ga had 4 O at 1.83 to 1.86 Å. At a charge of +2, with five unpaired electrons and 44% of the atoms' spin on one Ni, it has 4 O at 1.79 Å, where Ga had 4 O at 1.83 to 1.86 Å.", "At a charge of −1 the defect can capture a hole from the valence-band top, which frees 2.91 eV. The atoms then move, by 3.4 amu^½ Å in mass-weighted distance, and give 1.15 eV to phonons, so the emission peaks at 1.77 eV. Of that relaxation, 0.38 eV is the correction for the cell's size, mostly for the ions' polarisation beyond it. The motion and its forces are only those within the cell. By the forces that set off that motion, the phonons' mean energy is 55 meV, and so the Huang–Rhys factor is 21. That makes the band 0.59 eV wide at half its height in the cold, and 0.67 eV at 300 K. The two states' parabolas cross 0.68 eV up, which is the classical barrier to capture without light. Any error in HSE06's gap passes into these energies. Stiff modes rule the phonons' mean energy, so the Huang–Rhys factor is a lower bound. This isn't the light of a transition within Ni's own d or f shells, which wasn't calculated. The hole is taken from its band's edge, though by this method it first traps itself in this crystal, by 1.08 eV, which would lower the zero-phonon line by as much. In our tests in GaN, this method's emission peaks were 0.15 to 0.9 eV too low.", "Where Ni has a partly filled d or f shell, its levels are less sure, since r²SCAN misplaces such a shell. At a charge of −3 a state with two unpaired electrons lay lowest in PBEsol, but had some of its charge in a band. So the one that was kept, with no unpaired electrons, may be an excited state, and that charge more stable than it seems.", "At a charge of +2, but for the move of the valence-band top to HSE06's, holes are bound hardly more deeply than in the perfect crystal, if at all, and may lie on the host. So that charge isn't counted. Whether a charge more positive than +1 is stable isn't known, since that turns on an energy that this method can't give.", "These numbers aren't settled, and are only for information. With the Fermi level at the valence-band top, the formation energy came out at 1.35 eV at a charge of +3 and −0.29 eV at +2. Counted from the valence-band top, the runs put the level (+2/+1) at 0.25 eV.", "With the Fermi level at the valence-band top, the formation energy is 15.17 eV at a charge of −3. By these runs that charge is never stable, and in a larger cell the defect may not keep it.", "O₂ is taken as no richer than at 1000 K and 1 bar, and all else is at 0 K. With the Fermi level less than 0.04 eV above the valence-band top, or less than 0.80 eV below the conduction-band bottom, its energy is below zero, so it would form until it had pushed the Fermi level back.", "By this method, the last hole at a charge of +1 is bound hardly more deeply, if at all, than one that traps itself in the perfect crystal, which gains 1.08 eV with its self-interaction avoided. So it may belong or pass to the host, and that charge may not be stable. Only the nearest neighbours are listed, so longer bonds may be left out. HSE06 often makes so wide a gap too narrow, by a few tenths of an eV or, in the widest, by over 2 eV, so levels may lie further from one edge or both than is given, and one just inside the true gap may be missed. The edges' error also passes into the formation energies of charged states, and of those with a shallow or localised carrier."]}, "run_times": {"this_property": ["Our DFT code, r²SCAN single point (56 atoms, 3×3×3 k-mesh): 32 s on 4 vCPUs (AMD EPYC 9R05).", "Our DFT code, HSE06 single point (56 atoms, 8 k-points): 94 s on 32 vCPUs (AMD EPYC).", "Our DFT code, r²SCAN single point with band energies (56 atoms, 36 k-points, bands at 4 k-points): 30 s on 16 vCPUs (Intel Xeon).", "Our DFT code, r²SCAN DFPT Γ-point phonons, permittivity and Born charges with their ground state (56 atoms, 3×3×3 k-mesh, further k-points of its own for the field's response): 15 min on 16 vCPUs (Intel Xeon).", "pydefect, finite-size charge corrections, 44 runs: 2 to 4 s each on 4 vCPUs, summing to 2.2 min.", "Its runs, timed or not, include those on the perfect crystal, and any on an element, but not those behind its hull of competing phases."]}}